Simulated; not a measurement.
{"formula": "Cu6GaSn", "space_group": "P-6m2", "property": "electric field gradients and quadrupole couplings", "method": {"name": "r²SCAN", "program": "dft", "known_error": "In our tests on 74 crystals, 83 quadrupole couplings of various elements lay typically 10% from the measured ones, and within 25% four times in five, though small ones can be far off."}, "notes": ["The gradients are for atoms at rest. Vzz is the tensor's principal value of largest size. A coupling is the size of eQVzz/h, for the isotope's tabulated quadrupole moment Q (Stone, IAEA, INDC(NDS)-0833, 2021). A site's number counts its element's sites in the structure's order.", "Spin–orbit coupling is left out, which can move the gradients at and beside Sn. In our tests it moved some heavy elements' by next to nothing, and Bi's in Bi₂Se₃ by over half.", "The remaining notes are on the crystal's structure and ground state.", "r²SCAN puts grey tin, the reference for Sn, about 0.1 eV per atom too far below white tin, the metal (against the real difference in Mehl et al., arXiv:2010.07168). So a metal's formation energy can be about 0.1 eV too high for each Sn atom, as our fit to measured intermetallics also finds, with a wide scatter. That changes its energy above the hull only where elemental Sn is a competing phase."], "caution": "Some of these results are doubtful; see the notes after them.", "values": {"sites": {"Cu1": {"Vzz_1e21_V_per_m2": 0.4, "asymmetry": 0.31, "Vzz_axis": "at right angles to c (towards a neighbouring Ga)", "isotope": "63Cu", "quadrupole_coupling_size_MHz": 2.13, "highest_NQR_line_MHz": 1.08}, "Cu2": {"Vzz_1e21_V_per_m2": 1.3, "asymmetry": 0.34, "Vzz_axis": "at right angles to c (towards a neighbouring Sn)", "isotope": "63Cu", "quadrupole_coupling_size_MHz": 6.9, "highest_NQR_line_MHz": 3.52}, "Ga": {"Vzz_1e21_V_per_m2": -1.03, "asymmetry": 0.0, "isotope": "69Ga", "quadrupole_coupling_size_MHz": 4.26, "highest_NQR_line_MHz": 2.13}, "Sn": {"Vzz_1e21_V_per_m2": null}}}, "structure": {"cell": {"a": 5.352, "c": 4.231}, "sites": [["Cu", "3j", 0.5096, 0.4904, 0], ["Cu", "3k", 0.8321, 0.1679, 0.5], ["Ga", "1a", 0, 0, 0], ["Sn", "1d", "1/3", "2/3", 0.5]], "relaxed_in": "r²SCAN", "starting_structure": "a calculated one from the Alexandria database"}, "ground_state": {"method": "r²SCAN", "program": "dft", "energy_above_hull_meV_per_atom": 39, "magnetic_order": "none"}, "notes_on_the_results": {"notes": ["In 10²¹ V/m², Vzz comes out as −0.56 (asymmetry 0.00) at Sn. That isn't given as a value, since it changes much with the k-points.", "At Cu1, a coarser mesh of k-points changes the gradient by 24%.", "By Löwdin's projections, Cu1's d orbitals hold 9.77 electrons, and dxy + dx²−y² − (dxz + dyz)/2 − dz² is +0.01, with z along the axis of Vzz; Cu2's d orbitals hold 9.76 electrons, and dxy + dx²−y² − (dxz + dyz)/2 − dz² is +0.02, with z along the axis of Vzz. These counts move charge from anions to cations, so they compare only between sites with like neighbours, and to about 0.03 electron. A positive imbalance makes Vzz more positive, but uneven p orbitals, which aren't counted, often outweigh it.", "At Ga, a coarser mesh of k-points may change the gradient by up to a quarter, or by 0.04 × 10²¹ V/m² where it is small."]}, "run_times": {"this_property": ["r²SCAN single point with electric field gradients (8 atoms, 4,275 k-points): 25 s on 16 vCPUs (AMD EPYC).", "r²SCAN single point with electric field gradients (8 atoms, 2,160 k-points): 58 s on 4 vCPUs (AMD EPYC).", "r²SCAN single point (8 atoms, 1,200 k-points): 38 s on 4 vCPUs (AMD EPYC).", "Together these used 13 vCPU-minutes."]}}